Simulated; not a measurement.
{"formula": "NbOCl3", "space_group": "P-42_1m", "property": "effective masses", "method": {"name": "r²SCAN+rVV10 without spin–orbit coupling or phonons, as the bare bands' conductivity masses, averaged over each edge's carriers at 300 K", "program": "The DFT code and BoltzTraP2 26.3.1"}, "notes": ["A carrier's mass is the harmonic mean over directions.", "The distance to the next band is the least at one k-point, among the states within 0.1 eV of the edge.", "Coordinates of k are in the reciprocal axes of the conventional cell.", "The remaining notes are on the crystal's structure and ground state.", "The gap of a halide in r²SCAN+rVV10 is typically 25 to 35% too narrow, by our tests."], "caution": "Some of these results are doubtful; see the notes after them.", "values": {"electron_mass_mₑ": 14, "electron_masses_by_direction_mₑ": {"in the ab plane": 14, "along c": 13}, "electron_density_of_states_mass_mₑ": 17, "effective_density_of_conduction_states_at_300_K_per_cm3": 1.8e+21, "conduction_bottom_at": "near k = (0.25, 0, 0.12)", "distance_to_the_next_conduction_band_eV": 0.0, "hole_mass_mₑ": 7.4, "hole_masses_by_direction_mₑ": {"in the ab plane": 8.0, "along c": 6.5}, "hole_density_of_states_mass_mₑ": 17, "effective_density_of_valence_states_at_300_K_per_cm3": 1.8e+21, "valence_top_at": "near k = (0.5, 0.5, 0.27)", "distance_to_the_next_valence_band_eV": 0.0}, "structure": {"cell": {"a": 10.84, "c": 3.879}, "sites": [["Nb", "4e", 0.1276, 0.6276, 0.2025], ["O", "4e", 0.1154, 0.6154, 0.746], ["Cl", "4e", 0.3939, 0.8939, 0.7393], ["Cl", "8f", 0.107, 0.8363, 0.2532]], "relaxed_in": "r²SCAN+rVV10", "starting_structure": "a measured one from the Crystallography Open Database"}, "ground_state": {"method": "r²SCAN+rVV10", "program": "dft", "energy_above_hull_meV_per_atom": 0, "magnetic_order": "none"}, "notes_on_the_results": {"notes": ["Two bands meet at the valence top.", "HSE06 puts the conduction bottom at Γ, so the electrons' masses may differ from these."], "on_the_method": {"known_error": "We have no test on bands as narrow as its electrons' and holes', whose masses depend strongly on the functional, and whose real carriers often hop as small polarons."}}, "run_times": {"this_property": ["r²SCAN+rVV10 single point with band energies, 6 runs (20 atoms, 24 k-points): from 10 s (bands at 24 k-points) to 56 s (bands at 320 k-points) on 16 vCPUs (AMD EPYC), summing to 3.4 min.", "r²SCAN+rVV10 single point with band energies (20 atoms, 24 k-points, bands at 2 k-points): 18 s on 4 vCPUs (AMD EPYC).", "BoltzTraP2, band interpolation and Boltzmann transport (20 atoms, 21 bands, 384 irreducible k-points): 12 s on 4 vCPUs (AMD EPYC).", "Together these used 56 vCPU-minutes."]}}